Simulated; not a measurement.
{"formula": "Mg3CrH8", "space_group": "P2_12_12_1", "property": "Bader charges", "method": {"name": "r²SCAN, with Bader's analysis of the density", "program": "our DFT code", "known_error": "In our tests on over 100 crystals, our DFT code's and VASP's mean charges of an element differed by 0.01 e in the median, and by about 0.3 e at most, in perchlorates, where our DFT code's match a calculation with all the electrons."}, "notes": ["Sites are numbered by element in the order of the structure's list, and are given only where an element's atoms differ by 0.05 e or more.", "A Bader charge is not an oxidation state: in a salt it's usually smaller, and in an alloy it also counts how the atoms share the space.", "Our own script averages the atoms' charges, and gives any maximum of the density on a bond between two like atoms of a non-metal or metalloid to those atoms.", "The remaining notes are on the crystal's structure and ground state.", "The gap in r²SCAN is typically 20 to 30% too narrow, by our tests."], "structure": {"cell": {"a": 4.754, "b": 8.504, "c": 9.53}, "sites": [["Mg", "4a", 0.1761, 0.1166, 0.0425], ["Mg", "4a", 0.2524, 0.4225, 0.1954], ["Mg", "4a", 0.2547, 0.7632, 0.1121], ["Cr", "4a", 0.2385, 0.096, 0.3264], ["H", "4a", 0.0011, 0.4247, 0.56], ["H", "4a", 0.0242, 0.0885, 0.4627], ["H", "4a", 0.0459, 0.6189, 0.2749], ["H", "4a", 0.0498, 0.792, 0.7329], ["H", "4a", 0.1134, 0.0118, 0.6981], ["H", "4a", 0.1622, 0.9078, 0.3508], ["H", "4a", 0.1891, 0.2813, 0.3788], ["H", "4a", 0.2116, 0.6753, 0.5122]], "relaxed_in": "r²SCAN", "starting_structure": "a calculated one from the Open Quantum Materials Database"}, "values": {"mean_charges_e": {"Mg": 1.67, "Cr": 0.59, "H": -0.7}, "charges_of_unlike_sites_e": {"H1": -0.78, "H2": -0.63, "H3": -0.74, "H4": -0.63, "H5": -0.69, "H6": -0.64, "H7": -0.66, "H8": -0.85}, "mean_basin_volumes_Å3": {"Mg": 5.7, "Cr": 10.9, "H": 8.6}}, "ground_state": {"method": "r²SCAN", "program": "our DFT code", "energy_above_hull_meV_per_atom": 0, "magnetic_order": "none"}, "run_times": {"this_property": ["Our DFT code, r²SCAN single point with Bader charges (48 atoms, 108 k-points): 74 s on 16 vCPUs (Intel Xeon)."]}}